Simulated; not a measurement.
{"formula": "Ag5Au2Zn4", "space_group": "C2/m", "property": "Bader charges", "method": {"name": "r²SCAN, with Bader's analysis of the density", "program": "our DFT code", "known_error": "In our tests on over 100 crystals, our DFT code's and VASP's mean charges of an element differed by 0.01 e in the median, and by about 0.3 e at most, in perchlorates, where our DFT code's match a calculation with all the electrons."}, "notes": ["Sites are numbered by element in the order of the structure's list, and are given only where an element's atoms differ by 0.05 e or more.", "A Bader charge is not an oxidation state: in a salt it's usually smaller, and in an alloy it also counts how the atoms share the space.", "Our own script averages the atoms' charges, and gives any maximum of the density on a bond between two like atoms of a non-metal or metalloid to those atoms.", "Electrons between the atoms, as in an electride, count as an atom's unless the density has a maximum there.", "The values leave out spin–orbit coupling."], "structure": {"cell": {"a": 9.205, "b": 4.047, "c": 9.694, "beta": 101.3}, "sites": [["Ag", "2a", 0, 0, 0], ["Ag", "4i", 0.2851, 0, 0.9062], ["Ag", "4i", 0.3584, 0, 0.5508], ["Au", "4i", 0.0782, 0, 0.6487], ["Zn", "4i", 0.1901, 0, 0.2755], ["Zn", "4i", 0.4447, 0, 0.1774]], "relaxed_in": "r²SCAN", "starting_structure": "a calculated one from the Alexandria database"}, "values": {"mean_charges_e": {"Ag": -0.09, "Au": -0.57, "Zn": 0.39}, "charges_of_unlike_sites_e": {"Ag1": -0.15, "Ag2": -0.16, "Ag3": 0.02}, "mean_basin_volumes_Å3": {"Ag": 17.0, "Au": 20.2, "Zn": 12.9}}, "ground_state": {"method": "r²SCAN", "program": "our DFT code", "energy_above_hull_meV_per_atom": 27, "magnetic_order": "none"}, "run_times": {"this_property": ["Our DFT code, r²SCAN single point with Bader charges (11 atoms, 576 k-points): 31 s on 16 vCPUs (AMD EPYC)."]}}